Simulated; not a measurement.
{"formula": "Fe2TiO4", "space_group": "Imma", "property": "cell", "units": {"volume": "Å³ per atom", "a": "Å", "b": "Å", "c": "Å"}, "notes": ["A calculated cell leaves out zero-point and thermal expansion, unless its method names them.", "The starting structure is a guess, made by putting its elements into the structure of NiFe2O4 from the Materials Project, with 14 atoms in the primitive cell.", "The real crystal is a cubic inverse spinel, with Ti and Fe mixed on the octahedral sites. This is an ordered model of it, in Imma, whose a and b axes lie at 45° to the cube's.", "The ground states with a U are in r²SCAN+U (U = 2.5 eV on Fe and 1.4 eV on Ti) and PBE+U (U = 3.5 eV on Fe).", "Each ground state has the lowest of a few collinear magnetic orders, which needn't be the real crystal's.", "A method without structure_from relaxed the crystal itself. Its time sums all of its runs on this crystal, with any search of magnetic orders. A method with structure_from starts from that ground state, whose runs its time leaves out, and so does one with relaxed_again_from, which then relaxes the crystal by its own method. Runs on elements and free atoms, which many crystals share, are mostly left out too. Machines differ, so like runs' times can differ severalfold. K-points are counted before symmetry."], "notes_on_several_methods": [{"methods": ["LDA", "AM05", "BLYP", "PBE", "PBEsol", "revPBE", "RPBE", "BEEF-vdW", "optB86b-vdW", "optB88-vdW", "PBE+D3", "rev-vdW-DF2", "revPBE+D3", "rVV10", "vdW-DF-cx", "vdW-DF2", "vdW-DF3-opt2", "LAK", "r²SCAN"], "note": "The ground state's runs didn't search the filling of the open d or f shell, so a state of lower energy, perhaps with a gap, may have been missed."}], "calculated": {"learned potentials": [{"method": "PET-OMATPES (a learned potential that was trained on r²SCAN), at its own relaxed structure and not DFT's", "program": "UPET 0.3.1; MACE 0.3.16; ASE 3.30", "calculation": "a look by learned potentials", "qualified_as": {"volume": "in space group Pnma"}, "values": {"volume": 10.87}, "vCPU_hours": 1.2, "longest_run": "The learned potentials MACE-MPA-0, PET-MAD, PET-OMat and PET-OMATPES, relaxation in each (70 atoms): 99 s on 4 vCPUs (Intel Xeon)"}], "the local density approximation": [{"method": "LDA", "program": "our DFT code", "values": {"volume": 9.86, "a": 5.658, "b": 5.928, "c": 8.234}, "magnetic_order": "ferrimagnetic, undecided", "vCPU_hours": 8.1, "longest_run": "Our DFT code, LDA relaxation (28 atoms, 150 k-points, spin-polarised, 7 steps): 7.6 min on 16 vCPUs (Intel Xeon)"}], "GGAs": [{"method": "AM05", "program": "VASP 6.6.1", "values": {"volume": 10.36, "a": 5.771, "b": 5.968, "c": 8.422}, "magnetic_order": "ferrimagnetic"}, {"method": "BLYP", "program": "our DFT code", "values": {"volume": 11.2, "a": 5.955, "b": 6.076, "c": 8.663}, "magnetic_order": "ferrimagnetic", "vCPU_hours": 6.2, "longest_run": "Our DFT code, BLYP relaxation (28 atoms, 108 k-points, spin-polarised, 7 steps): 9.3 min on 16 vCPUs (Intel Xeon)"}, {"method": "PBE", "program": "VASP 6.6.1", "values": {"volume": 10.81, "a": 5.867, "b": 6.02, "c": 8.572}, "magnetic_order": "ferrimagnetic"}, {"method": "PBE", "program": "our DFT code", "values": {"volume": 10.81, "a": 5.865, "b": 6.025, "c": 8.57}, "magnetic_order": "ferrimagnetic", "vCPU_hours": 5.2, "longest_run": "Our DFT code, PBE relaxation (28 atoms, 150 k-points, spin-polarised, 7 steps): 4.1 min on 16 vCPUs (Intel Xeon)"}, {"method": "PBEsol", "program": "our DFT code", "values": {"volume": 10.32, "a": 5.757, "b": 5.967, "c": 8.416}, "magnetic_order": "ferrimagnetic", "vCPU_hours": 2.6, "longest_run": "Our DFT code, PBEsol relaxation (28 atoms, 150 k-points, spin-polarised, 7 steps): 3.1 min on 16 vCPUs (Intel Xeon)"}, {"method": "PBEsol", "program": "VASP 6.6.1", "values": {"volume": 10.33, "a": 5.757, "b": 5.964, "c": 8.424}, "magnetic_order": "ferrimagnetic"}, {"method": "revPBE", "program": "our DFT code", "values": {"volume": 11.09, "a": 5.919, "b": 6.055, "c": 8.664}, "magnetic_order": "ferrimagnetic", "vCPU_hours": 4.0, "longest_run": "Our DFT code, revPBE single point (28 atoms, 64 k-points, spin-polarised, light settings): 3.2 min on 4 vCPUs (Intel Xeon)"}, {"method": "RPBE", "program": "our DFT code", "values": {"volume": 11.19, "a": 5.939, "b": 6.065, "c": 8.701}, "magnetic_order": "ferrimagnetic", "vCPU_hours": 3.0, "longest_run": "Our DFT code, RPBE relaxation (14 atoms, 245 k-points, spin-polarised, 7 steps): 2.1 min on 16 vCPUs (Intel Xeon)"}], "GGAs with dispersion forces": [{"method": "BEEF-vdW", "program": "VASP 6.6.1", "values": {"volume": 11.07, "a": 5.924, "b": 6.03, "c": 8.681}, "magnetic_order": "ferrimagnetic"}, {"method": "optB86b-vdW", "program": "VASP 6.6.1", "values": {"volume": 10.57, "a": 5.814, "b": 5.99, "c": 8.498}, "magnetic_order": "ferrimagnetic"}, {"method": "optB88-vdW", "program": "VASP 6.6.1", "values": {"volume": 10.7, "a": 5.846, "b": 6.005, "c": 8.537}, "magnetic_order": "ferrimagnetic"}, {"method": "PBE+D3", "program": "our DFT code", "caution": "Some of these results are doubtful; see the notes after them.", "values": {"volume": 10.58, "a": 5.81, "b": 5.993, "c": 8.506}, "magnetic_order": "ferrimagnetic", "vCPU_hours": 4.2, "longest_run": "Our DFT code, PBE+D3 single point (28 atoms, 64 k-points, spin-polarised, light settings): 4.5 min on 4 vCPUs (Intel Xeon)", "notes_on_the_results": {"notes": ["D3's coefficients change steeply with this crystal's size, which may have given it a false cell, energy, modulus or magnetic order."]}}, {"method": "rev-vdW-DF2", "program": "VASP 6.6.1", "values": {"volume": 10.59, "a": 5.821, "b": 5.994, "c": 8.501}, "magnetic_order": "ferrimagnetic"}, {"method": "revPBE+D3", "program": "our DFT code", "caution": "Some of these results are doubtful; see the notes after them.", "values": {"volume": 10.6, "a": 5.81, "b": 5.988, "c": 8.533}, "magnetic_order": "ferrimagnetic", "vCPU_hours": 4.9, "longest_run": "Our DFT code, revPBE+D3 relaxation (28 atoms, 150 k-points, spin-polarised, 8 steps): 4.0 min on 16 vCPUs (Intel Xeon)", "notes_on_the_results": {"notes": ["D3's coefficients change steeply with this crystal's size, which may have given it a false cell, energy, modulus or magnetic order."]}}, {"method": "rVV10", "program": "VASP 6.6.1", "values": {"volume": 10.93, "a": 5.887, "b": 6.044, "c": 8.604}, "magnetic_order": "ferrimagnetic"}, {"method": "vdW-DF-cx", "program": "VASP 6.6.1", "values": {"volume": 10.45, "a": 5.785, "b": 5.975, "c": 8.464}, "magnetic_order": "ferrimagnetic"}, {"method": "vdW-DF2", "program": "VASP 6.6.1", "values": {"volume": 11.48, "a": 6.008, "b": 6.102, "c": 8.766}, "magnetic_order": "ferrimagnetic"}, {"method": "vdW-DF3-opt2", "program": "VASP 6.6.1", "values": {"volume": 10.53, "a": 5.808, "b": 5.987, "c": 8.482}, "magnetic_order": "ferrimagnetic"}], "meta-GGAs": [{"method": "LAK", "program": "VASP 6.6.1", "values": {"volume": 11.19, "a": 6.022, "b": 5.955, "c": 8.741}, "magnetic_order": "ferrimagnetic, undecided"}, {"method": "r²SCAN", "program": "VASP 6.6.1", "values": {"volume": 10.81, "a": 5.848, "b": 5.926, "c": 8.731}, "magnetic_order": "ferrimagnetic, undecided"}, {"method": "r²SCAN", "program": "ABINIT 10.8.3", "values": {"volume": 10.83, "a": 5.841, "b": 5.932, "c": 8.75}, "magnetic_order": "ferrimagnetic, undecided"}], "functionals with a Hubbard U": [{"method": "PBE+U", "program": "our DFT code", "values": {"volume": 11.48, "a": 5.94, "b": 6.013, "c": 9}, "magnetic_order": "ferrimagnetic", "vCPU_hours": 5.1, "longest_run": "Our DFT code, PBE+U relaxation (28 atoms, 30 k-points, spin-polarised, 6 steps): 7.4 min on 16 vCPUs (Intel Xeon)"}, {"method": "r²SCAN+U", "program": "our DFT code", "values": {"volume": 11.19}, "magnetic_order": "ferrimagnetic", "vCPU_hours": 204, "longest_run": "Our DFT code, r²SCAN+U relaxation (28 atoms, 75 k-points, spin-polarised, 26 steps): 2.1 h on 16 vCPUs (AMD EPYC)", "notes_on_the_results": {"notes": ["Its relaxed structure has space group Pnma."]}}], "hybrid functionals": [{"method": "B3LYP", "program": "our DFT code", "values": {"volume": 11.34, "a": 5.924, "b": 6.001, "c": 8.933}, "magnetic_order": "ferrimagnetic", "vCPU_hours": 189, "longest_run": "Our DFT code, B3LYP relaxation (28 atoms, 54 k-points, spin-polarised, 10 steps): 1.7 h on 32 vCPUs (AMD EPYC)"}, {"method": "HSE06", "program": "our DFT code", "values": {"volume": 11.07, "a": 5.863, "b": 5.952, "c": 8.881}, "magnetic_order": "ferrimagnetic", "vCPU_hours": 156, "longest_run": "Our DFT code, HSE06 relaxation (28 atoms, 54 k-points, spin-polarised, 7 steps): 80 min on 32 vCPUs (AMD EPYC)"}, {"method": "HSE06+D3", "program": "our DFT code", "caution": "Some of these results are doubtful; see the notes after them.", "values": {"volume": 10.81, "a": 5.801, "b": 5.909, "c": 8.827}, "magnetic_order": "ferrimagnetic", "vCPU_hours": 154, "longest_run": "Our DFT code, HSE06+D3 relaxation (28 atoms, 54 k-points, spin-polarised, 7 steps): 74 min on 32 vCPUs (AMD EPYC)", "notes_on_the_results": {"notes": ["D3's coefficients change steeply with this crystal's size, which may have given it a false cell, energy, modulus or magnetic order."]}}, {"method": "HSEsol", "program": "our DFT code", "values": {"volume": 10.76, "a": 5.805, "b": 5.904, "c": 8.788}, "magnetic_order": "ferrimagnetic", "vCPU_hours": 165, "longest_run": "Our DFT code, HSEsol relaxation (14 atoms, 4×4×4 k-mesh, spin-polarised, 8 steps): 88 min on 16 vCPUs (Intel Xeon)"}, {"method": "PBE0", "program": "our DFT code", "values": {"volume": 11.07, "a": 5.862, "b": 5.951, "c": 8.882}, "magnetic_order": "ferrimagnetic", "vCPU_hours": 196, "longest_run": "Our DFT code, PBE0 relaxation (28 atoms, 54 k-points, spin-polarised, 8 steps): 97 min on 32 vCPUs (AMD EPYC)"}, {"method": "r²SCAN0", "program": "our DFT code", "values": {"volume": 10.95, "a": 5.831, "b": 5.93, "c": 8.871}, "magnetic_order": "ferrimagnetic", "vCPU_hours": 169, "longest_run": "Our DFT code, r²SCAN0 relaxation (28 atoms, 54 k-points, spin-polarised, 8 steps): 82 min on 32 vCPUs (AMD EPYC)"}, {"method": "r²SCANh", "program": "our DFT code", "values": {"volume": 10.93, "a": 5.833, "b": 5.939, "c": 8.837}, "magnetic_order": "ferrimagnetic", "vCPU_hours": 160, "longest_run": "Our DFT code, r²SCANh relaxation (28 atoms, 54 k-points, spin-polarised, 7 steps): 71 min on 32 vCPUs (AMD EPYC)"}]}, "without_a_value": [{"methods": ["SCAN in VASP"], "why": "Our set-up doesn't run it."}, {"methods": ["revTPSS in VASP"], "why": "It gave no result. The electrons did not reach self-consistency."}, {"methods": ["r²SCAN-L in VASP"], "why": "Our set-up doesn't run it."}, {"methods": ["OFR2 in VASP"], "why": "Our set-up doesn't run it."}, {"methods": ["AFQMC on the volume"], "why": "Our set-up doesn't run it: As it's set up here, AFQMC walks closed shells at one k-point, so it takes only an insulator without moments, and this crystal isn't one."}]}